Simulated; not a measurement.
{"formula": "VPt9Zn2", "space_group": "P4/mmm", "property": "orbital make-up of the electronic states", "method": {"name": "r²SCAN, with Löwdin's projections of the states", "program": "our DFT code", "known_error": "In our tests on 61 crystals, our DFT code and VASP agreed within 0.05 eV on a centre and 1 point on a share nine times in ten, but another choice of orbitals often changes a share by 10 to 60% of itself, and typically moves a centre by 0.1 eV, or by 0.3 for an early metal's d and 0.7 for a metal's p."}, "notes": ["Our DFT code projects the states on free atoms' orbitals, made orthogonal by Löwdin's method, and our own script averages over energy, so counts and shares are approximate.", "A shell's centre is the mean energy of the middle 80% of its filled states, over all its element's atoms, and its marks are the means around their 10% and 90% points. Its count includes its share of the bonds, so a formally empty shell has one too.", "In our tests against measurement (in arXiv:1505.05245 and arXiv:2007.11150), r²SCAN put the d states of Zn and Cd 1.6 to 3.2 eV too high.", "Energies are from the Fermi level, and states are counted down to −12 eV, or −17 for V 3d and Zn 3d. A shell may have gaps between its marks, so its centre is a mean and needn't be a level. Weight in a distant band can pull a mark far out, and the centre too.", "Densities of states are of both spins, and are converged to about 5%, except beside narrow peaks and in dips. Those at the Fermi level are averaged over about 0.1 eV, so beside a steep edge they take in its tail.", "The rest of the states lies in shells that aren't named, such as most elements' outer s, or in no orbital, as between the atoms. Most metals' empty p shells aren't projected on, so their neighbours' counts and shares take in part of that weight.", "These states are calculated without spin–orbit coupling, which would split Pt 5d.", "The remaining notes are on the crystal's structure and ground state.", "r²SCAN can give a metal moments that are too large, or that the real one lacks, and can choose the wrong order."], "caution": "The crystal's structure or ground state is in some doubt; see the notes after the results.", "values": {"filled_shells": {"V 3d": {"electrons_per_atom": 3.8, "centre_eV": -2.45, "lower_mark_eV": -5.8, "upper_mark_eV": -0.3}, "Pt 5d": {"electrons_per_atom": 9.0, "centre_eV": -3.56, "lower_mark_eV": -6.2, "upper_mark_eV": -1.1}, "Zn 3d": {"electrons_per_atom": 10.0, "centre_eV": -7.09, "lower_mark_eV": -7.5, "upper_mark_eV": -5.8}}, "states_at_the_fermi_level_per_eV_per_atom": 0.79, "mean_states_per_eV_per_atom_in_ranges_from_the_fermi_level": {"−1.5 to 0 eV": 0.88, "−0.3 to 0 eV": 0.78, "0 to 0.3 eV": 0.71, "0 to 1.5 eV": 0.57}, "shares_at_the_fermi_level_percent": {"Pt 5d": 77, "V 3d": 13, "the rest": 10}, "states_at_the_fermi_level_per_eV_per_atom_of_its_element": {"V 3d": 1.25, "Pt 5d": 0.81, "Zn 3d": 0.01}}, "structure": {"cell": {"a": 3.892, "c": 11.658}, "sites": [["V", "1a", 0, 0, 0], ["Pt", "1c", 0.5, 0.5, 0], ["Pt", "2e", 0, 0.5, 0.5], ["Pt", "2h", 0.5, 0.5, 0.3322], ["Pt", "4i", 0, 0.5, 0.1633], ["Zn", "2g", 0, 0, 0.3364]], "relaxed_in": "r²SCAN", "starting_structure": "a calculated one from the Alexandria database"}, "ground_state": {"method": "r²SCAN", "program": "our DFT code", "energy_above_hull_meV_per_atom": 0, "magnetic_order": "antiferromagnetic", "kind_of_order_is_decided_in_this_method": false}, "notes_on_the_results": {"notes": ["Within 1.5 eV of the Fermi level the density of states, per eV and atom and averaged over about 0.1 eV, is highest (1.23) at the lower end of that range. Within 1.5 eV of the Fermi level it is lowest (0.38) at +1.20 eV.", "The remaining notes are on the crystal's structure and ground state.", "The magnetic order is undecided, since the lowest states are too close to rank with confidence."]}, "run_times": {"this_property": ["Our DFT code, r²SCAN single point with density of states, 2 runs (24 atoms, 864-point k-mesh for the density of states, spin-polarised): 2.8 min (147 k-points) and 4.4 min (500 k-points) on 16 vCPUs (AMD EPYC)."]}}